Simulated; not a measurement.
{"formula": "Mg2MnTiN4", "space_group": "P2/m", "property": "altermagnetism and spin splitting", "method": {"name": "r²SCAN", "program": "dft", "known_error": "Its classing of a given order agreed with a second analysis for all 137 antiferromagnets in our tests, so it is as sure as the calculated order and structure."}, "notes": ["These values belong to the calculated collinear order, which may well not be the real one, and another order would have others.", "The remaining notes are on the crystal's structure and ground state.", "r²SCAN can choose the wrong magnetic order, or give one to a crystal that really has none."], "caution": "The crystal's structure or ground state is in some doubt; see the notes after the results.", "structure": {"cell": {"a": 5.114, "b": 2.974, "c": 5.246, "beta": 109.13}, "sites": [["Mg", "1a", 0, 0, 0], ["Mg", "1e", 0.5, 0.5, 0], ["Mn", "1f", 0, 0.5, 0.5], ["Ti", "1g", 0.5, 0, 0.5], ["N", "2m", 0.2368, 0, 0.7261], ["N", "2n", 0.2538, 0.5, 0.2706]], "relaxed_in": "r²SCAN", "starting_structure": "a calculated one from the Alexandria database"}, "values": {"is_altermagnet": false, "largest_spin_moment_within_a_sphere_μB": 2.6}, "ground_state": {"method": "r²SCAN", "program": "dft", "energy_above_hull_meV_per_atom": 22, "magnetic_order": "antiferromagnetic"}, "notes_on_the_results": {"notes": ["In the calculated order, spins are parallel out to 2.97 Å, and opposed in all of the Mn–Mn pairs at 5.11 Å and in all at 5.25 Å. The real crystal's pattern can be another.", "It isn't an altermagnet, since a translation takes one spin's atoms to the other's, which makes the two spins' bands the same at every k-point. None of the orders that were searched is one.", "The remaining notes are on the crystal's structure and ground state.", "Without a U, the gap in r²SCAN of a compound with moments on an open d shell can be several times too narrow."]}}